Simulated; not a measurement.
{"formula": "Hf6AlN", "space_group": "R-3", "property": "electric field gradients and quadrupole couplings", "method": {"name": "r²SCAN", "program": "dft", "known_error": "In our tests on 74 crystals, 83 quadrupole couplings of various elements lay typically 10% from the measured ones, and within 25% four times in five, though small ones can be far off."}, "notes": ["The gradients are for atoms at rest. Vzz is the tensor's principal value of largest size. A coupling is the size of eQVzz/h, for the isotope's tabulated quadrupole moment Q (Stone, IAEA, INDC(NDS)-0833, 2021).", "Spin–orbit coupling is left out, which can move the gradients at and beside Hf. In our tests it moved some heavy elements' by next to nothing, and Bi's in Bi₂Se₃ by over half."], "caution": "Some of these results are doubtful; see the notes after them.", "structure": {"cell": {"a": 8.365, "c": 7.561}, "sites": [["Hf", "18f", 0.0733, 0.2496, 0.6623], ["Al", "3a", 0, 0, 0], ["N", "3b", 0, 0, 0.5]], "relaxed_in": "r²SCAN", "starting_structure": "a calculated one from the Alexandria database"}, "values": {"sites": {"Hf": {"Vzz_1e21_V_per_m2": -14.8, "asymmetry": 0.84, "isotope": "177Hf", "quadrupole_coupling_size_MHz": 1208, "highest_NQR_line_MHz": 239}, "Al": {"Vzz_1e21_V_per_m2": 0.86, "asymmetry": 0.0, "Vzz_axis": "along c", "isotope": "27Al", "quadrupole_coupling_size_MHz": 3.03, "highest_NQR_line_MHz": 0.909}, "N": {"Vzz_1e21_V_per_m2": 0.71, "asymmetry": 0.0, "isotope": "14N", "quadrupole_coupling_size_MHz": 0.349, "highest_NQR_line_MHz": 0.262}}}, "ground_state": {"method": "r²SCAN", "program": "dft", "energy_above_hull_meV_per_atom": 102, "magnetic_order": "none"}, "notes_on_the_results": {"notes": ["By Löwdin's projections, Al's p orbital along the axis of Vzz holds 0.87 electrons, and the two across it 0.89 each on average. These counts move charge from anions to cations, so they compare only between sites with like neighbours, and to about 0.03 electron. In our tests an imbalance of under 0.2 electron followed the gradient poorly.", "At Hf and N, a coarser mesh of k-points may change the gradient by up to a quarter, or by 0.04 × 10²¹ V/m² where it is small.", "Where the asymmetry is near 1, Vzz's sign and axis say little."]}, "run_times": {"this_property": ["r²SCAN single point with electric field gradients, 2 runs (8 atoms): 18 s (1,280 k-points) and 36 s (2,600 k-points) on 16 vCPUs (AMD EPYC).", "r²SCAN single point (8 atoms, 686 k-points): 37 s on 4 vCPUs (AMD EPYC).", "Together these used 17 vCPU-minutes."]}}